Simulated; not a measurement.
{"series": "Ions by the loss of all but C2H5 from ethyl halides, in the gas", "what_changes": "the halogen", "about": "These values are gathered from the members' own records, and the series may have further members that aren't given here. A pair of members is compared in the methods that have both. The methods disagree on it if two put it in opposite orders, each by more than any stated margin, and it's otherwise too close to tell if one is within that margin. Signs are counted likewise. A percentage is null where the mean size is within the margin. Agreement between methods doesn't show that they're right.", "quantities": [{"quantity": "the threshold at 0 K of dissociative attachment, with the electron on what is lost, in eV", "methods_and_checks": ["A threshold is the least energy that an electron has to bring for the parts at rest, with no barrier or resonance calculated, and a negative one means that the step gives out energy. Single points in PySCF, in a triple-zeta basis with diffuse functions (quadruple zeta for CCSD(T)), on ωB97X-D3(BJ) structures, with a shared spin–orbit shift and, unless the value is vertical, zero-point energy. A member may never have been made. Each ion has the lowest form that any start reached. Other isomers weren't searched for, and may lie lower. Thresholds of attachment aren't checked against measurements."], "members": [{"member": "e⁻ + C2H5F → C2H5 + F⁻", "ωB97M-V": 1.49, "PBE0-D3(BJ)": 1.47, "r²SCAN-D4": 1.34, "B2GP-PLYP-D3(BJ)": 1.37, "CCSD(T)": 1.45}, {"member": "e⁻ + C2H5Cl → C2H5 + Cl⁻", "ωB97M-V": 0.02, "PBE0-D3(BJ)": 0.02, "r²SCAN-D4": -0.16, "B2GP-PLYP-D3(BJ)": -0.03, "CCSD(T)": 0.03}, {"member": "e⁻ + C2H5Br → C2H5 + Br⁻", "ωB97M-V": -0.32, "PBE0-D3(BJ)": -0.33, "r²SCAN-D4": -0.51, "B2GP-PLYP-D3(BJ)": -0.36, "CCSD(T)": -0.32}, {"member": "e⁻ + C2H5I → C2H5 + I⁻", "ωB97M-V": -0.64, "PBE0-D3(BJ)": -0.64, "r²SCAN-D4": -0.82, "B2GP-PLYP-D3(BJ)": -0.63, "CCSD(T)": -0.63}], "agreement": {"margin": 0.05, "all methods": {"on_each_member's_sign": {"agree": 3, "disagree": 0, "too_close_to_tell": 1}, "on_each_pair's_order": {"agree": 6, "disagree": 0}}, "PBE0-D3(BJ) against ωB97M-V": {"on_each_member's_sign": {"agree": 3, "disagree": 0, "too_close_to_tell": 1}, "on_each_pair's_order": {"agree": 6, "disagree": 0}, "mean_difference": -0.0075, "mean_absolute_difference_as_percent_of_the_mean_size": 1.2, "mean_absolute_difference_in_changes_between_members_as_percent_of_their_mean_size": 1.0}, "r²SCAN-D4 against ωB97M-V": {"on_each_member's_sign": {"agree": 3, "disagree": 0, "too_close_to_tell": 1}, "on_each_pair's_order": {"agree": 6, "disagree": 0}, "mean_difference": -0.175, "mean_absolute_difference_as_percent_of_the_mean_size": 28.3, "mean_absolute_difference_in_changes_between_members_as_percent_of_their_mean_size": 1.8}, "B2GP-PLYP-D3(BJ) against ωB97M-V": {"on_each_member's_sign": {"agree": 3, "disagree": 0, "too_close_to_tell": 1}, "on_each_pair's_order": {"agree": 6, "disagree": 0}, "mean_difference": -0.05, "mean_absolute_difference_as_percent_of_the_mean_size": 8.9, "mean_absolute_difference_in_changes_between_members_as_percent_of_their_mean_size": 5.9}, "CCSD(T) against ωB97M-V": {"on_each_member's_sign": {"agree": 3, "disagree": 0, "too_close_to_tell": 1}, "on_each_pair's_order": {"agree": 6, "disagree": 0}, "mean_difference": -0.005, "mean_absolute_difference_as_percent_of_the_mean_size": 2.4, "mean_absolute_difference_in_changes_between_members_as_percent_of_their_mean_size": 2.4}}}, {"quantity": "the threshold at 0 K of dissociative ionisation, in eV", "methods_and_checks": ["A threshold is the least energy that an electron has to bring for the parts at rest, with no barrier or resonance calculated, and a negative one means that the step gives out energy. Single points in PySCF, in a triple-zeta basis with diffuse functions (quadruple zeta for CCSD(T)), on ωB97X-D3(BJ) structures, with a shared spin–orbit shift and, unless the value is vertical, zero-point energy. A member may never have been made. Each ion has the lowest form that any start reached. Other isomers weren't searched for, and may lie lower. The check that follows covers only the members that are marked as within it. On 16 measured thresholds of dissociative ionisation (of halomethanes, three hydrides and three carbonyls), ωB97M-V is off by a mean of 0.25 eV (2.1%), which passes the limit of 3% that was set beforehand, as do its trends."], "members": [{"member": "e⁻ + C2H5F → C2H5⁺ + F + 2 e⁻", "note": "It's within the check.", "ωB97M-V": 12.82, "PBE0-D3(BJ)": 12.85, "r²SCAN-D4": 12.91, "B2GP-PLYP-D3(BJ)": 12.81, "CCSD(T)": 12.88}, {"member": "e⁻ + C2H5Cl → C2H5⁺ + Cl + 2 e⁻", "note": "It's within the check.", "ωB97M-V": 11.6, "PBE0-D3(BJ)": 11.7, "r²SCAN-D4": 11.7, "B2GP-PLYP-D3(BJ)": 11.57, "CCSD(T)": 11.64}, {"member": "e⁻ + C2H5Br → C2H5⁺ + Br + 2 e⁻", "note": "It's within the check.", "ωB97M-V": 10.9, "PBE0-D3(BJ)": 11.09, "r²SCAN-D4": 11.11, "B2GP-PLYP-D3(BJ)": 10.97, "CCSD(T)": 11.03}, {"member": "e⁻ + C2H5I → C2H5⁺ + I + 2 e⁻", "note": "It's within the check.", "ωB97M-V": 10.28, "PBE0-D3(BJ)": 10.49, "r²SCAN-D4": 10.47, "B2GP-PLYP-D3(BJ)": 10.37, "CCSD(T)": 10.4}], "agreement": {"margin": 0.05, "all methods": {"on_each_member's_sign": {"agree": 4, "disagree": 0}, "on_each_pair's_order": {"agree": 6, "disagree": 0}}, "PBE0-D3(BJ) against ωB97M-V": {"on_each_member's_sign": {"agree": 4, "disagree": 0}, "on_each_pair's_order": {"agree": 6, "disagree": 0}, "mean_difference": 0.132, "mean_absolute_difference_as_percent_of_the_mean_size": 1.2, "mean_absolute_difference_in_changes_between_members_as_percent_of_their_mean_size": 7.6}, "r²SCAN-D4 against ωB97M-V": {"on_each_member's_sign": {"agree": 4, "disagree": 0}, "on_each_pair's_order": {"agree": 6, "disagree": 0}, "mean_difference": 0.147, "mean_absolute_difference_as_percent_of_the_mean_size": 1.3, "mean_absolute_difference_in_changes_between_members_as_percent_of_their_mean_size": 5.4}, "B2GP-PLYP-D3(BJ) against ωB97M-V": {"on_each_member's_sign": {"agree": 4, "disagree": 0}, "on_each_pair's_order": {"agree": 6, "disagree": 0}, "mean_difference": 0.03, "mean_absolute_difference_as_percent_of_the_mean_size": 0.4, "mean_absolute_difference_in_changes_between_members_as_percent_of_their_mean_size": 5.3}, "CCSD(T) against ωB97M-V": {"on_each_member's_sign": {"agree": 4, "disagree": 0}, "on_each_pair's_order": {"agree": 6, "disagree": 0}, "mean_difference": 0.0875, "mean_absolute_difference_as_percent_of_the_mean_size": 0.8, "mean_absolute_difference_in_changes_between_members_as_percent_of_their_mean_size": 4.0}}}, {"quantity": "the threshold at 0 K of dissociative attachment, with the electron on what remains, in eV", "methods_and_checks": ["A threshold is the least energy that an electron has to bring for the parts at rest, with no barrier or resonance calculated, and a negative one means that the step gives out energy. Single points in PySCF, in a triple-zeta basis with diffuse functions (quadruple zeta for CCSD(T)), on ωB97X-D3(BJ) structures, with a shared spin–orbit shift and, unless the value is vertical, zero-point energy. A member may never have been made. Each ion has the lowest form that any start reached. Other isomers weren't searched for, and may lie lower. Thresholds of attachment aren't checked against measurements."], "members": [{"member": "e⁻ + C2H5F → C2H5⁻ + F", "ωB97M-V": 5.07, "PBE0-D3(BJ)": 5.08, "r²SCAN-D4": 5.07, "B2GP-PLYP-D3(BJ)": 5.07, "CCSD(T)": 5.02}, {"member": "e⁻ + C2H5Cl → C2H5⁻ + Cl", "ωB97M-V": 3.85, "PBE0-D3(BJ)": 3.93, "r²SCAN-D4": 3.85, "B2GP-PLYP-D3(BJ)": 3.82, "CCSD(T)": 3.77}, {"member": "e⁻ + C2H5Br → C2H5⁻ + Br", "ωB97M-V": 3.15, "PBE0-D3(BJ)": 3.32, "r²SCAN-D4": 3.26, "B2GP-PLYP-D3(BJ)": 3.22, "CCSD(T)": 3.16}, {"member": "e⁻ + C2H5I → C2H5⁻ + I", "ωB97M-V": 2.52, "PBE0-D3(BJ)": 2.71, "r²SCAN-D4": 2.62, "B2GP-PLYP-D3(BJ)": 2.62, "CCSD(T)": 2.54}], "agreement": {"margin": 0.05, "all methods": {"on_each_member's_sign": {"agree": 4, "disagree": 0}, "on_each_pair's_order": {"agree": 6, "disagree": 0}}, "PBE0-D3(BJ) against ωB97M-V": {"on_each_member's_sign": {"agree": 4, "disagree": 0}, "on_each_pair's_order": {"agree": 6, "disagree": 0}, "mean_difference": 0.112, "mean_absolute_difference_as_percent_of_the_mean_size": 3.1, "mean_absolute_difference_in_changes_between_members_as_percent_of_their_mean_size": 7.5}, "r²SCAN-D4 against ωB97M-V": {"on_each_member's_sign": {"agree": 4, "disagree": 0}, "on_each_pair's_order": {"agree": 6, "disagree": 0}, "mean_difference": 0.0525, "mean_absolute_difference_as_percent_of_the_mean_size": 1.4, "mean_absolute_difference_in_changes_between_members_as_percent_of_their_mean_size": 5.1}, "B2GP-PLYP-D3(BJ) against ωB97M-V": {"on_each_member's_sign": {"agree": 4, "disagree": 0}, "on_each_pair's_order": {"agree": 6, "disagree": 0}, "mean_difference": 0.035, "mean_absolute_difference_as_percent_of_the_mean_size": 1.4, "mean_absolute_difference_in_changes_between_members_as_percent_of_their_mean_size": 5.5}, "CCSD(T) against ωB97M-V": {"on_each_member's_sign": {"agree": 4, "disagree": 0}, "on_each_pair's_order": {"agree": 6, "disagree": 0}, "mean_difference": -0.025, "mean_absolute_difference_as_percent_of_the_mean_size": 1.1, "mean_absolute_difference_in_changes_between_members_as_percent_of_their_mean_size": 4.3}}}]}